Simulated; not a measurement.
{"property": "XPS core-level shifts at a defect", "host": "monoclinic HfO₂", "formula": "HfO2", "space_group": "P2_1/c", "defect": "In on a site of Hf next to Sn on a site of Hf", "symbol": "In_Hf–Sn_Hf(-1)", "charge": -1, "series": ["Core-level shifts of In in monoclinic HfO₂", "Core-level shifts of Sn in monoclinic HfO₂", "Core-level shifts of the host's atoms around a guest on a site of Hf next to Sn on a site of Hf in monoclinic HfO₂"], "method": "Every value is calculated by DFT, and not measured, in the plane-wave PAW program VASP 6.6.1. The cell has 144 sites, on a lattice from r²SCAN in our DFT code, with one mean-value k-point, a cutoff of 410 eV and the PAW files Hf_sv_GW, In_d, O and Sn_d. The start is the lowest state of this charge in an earlier search of many sites, shapes and spins, in r²SCAN and HSE06. Its relaxation is in the meta-GGA r²SCAN, as a closed shell. That state's bonds, charges and core levels are used to choose at most three atoms, within 5.5 Å of the defect. On that structure, r²SCAN, the screened hybrid HSE06 and the GGA PBEsol give each one's binding energy as the difference of two total energies (ΔSCF), without and with a whole core hole. Its electron leaves the cell, the valence electrons relax, and the atoms and the other core electrons are held. The hole has no spin, and there is no spin–orbit coupling. Such an energy holds a constant of the PAW file, so only its shift is given, from a reference in the same supercell. Our own code aligns each cell with the perfect one by its far atoms' core levels, and takes out the potential of a charged defect's images, as Kumagai and Oba's point charges (Phys. Rev. B 89, 195205) in the crystal's calculated static permittivity. Bader charges are from critic2, with the smooth valence density summed in the whole density's basins, so they can differ from all-electron ones. The warm-ups start from neutral atoms' density, which in a charged cell draws a harmless warning from VASP's mixer (BRMIX).", "definitions": "A positive shift is to a higher binding energy. It's that between two peaks of one sample, with one Fermi level, in the limit of few defects. A defect that moves the Fermi level also moves all the peaks together, which isn't counted. A charged defect's own potential is counted, with no screening by free carriers or by a nearby defect of the other sign. The initial-state part is from the Kohn–Sham core level in the ground state, and the screening part is the rest, which is negative where the electrons screen the hole better than at the reference. The final state is the one that an SCF with a closed shell reached, and there are no satellites, widths or intensities. Few atoms lie beside a dilute defect, so a shift doesn't show that its peak could be seen. A small v is a vacancy.", "lab_check": "This method missed its lab check, whose mark was a mean miss of 25%. On 36 shifts of a host's atom with one or two known bonds changed, r²SCAN's mean miss was 0.63 eV, or 56% of the measured shifts' mean size (59% in HSE06 and 52% in PBEsol). Of the 34 that were measured at 0.3 eV or more, it gave 33 the right sign and 1 almost no shift, but it gave the smaller shift of Si–H in silicon the wrong sign. All are lines of O, C, Si, Ge or As, so no metal's line was checked, and none was measured at a lone defect in a bulk crystal. They are of the same bond at a surface, at an interface or in a film, where its strain, screening and charge differ. Our shift was too large in 13 of the 14 where our defect was charged (mostly O–H), and too small in 15 of the 22 where it was neutral. On 6 shifts between two forms of a guest, mostly in heavily doped or implanted samples, r²SCAN's mean miss was 2.55 eV (89%), with every sign right. Most of that miss is from two shifts in SiO₂ between forms of opposite charge, which it made about 2.5 times too large.", "known_error": "In our tests in r²SCAN, a cell about twice as large moved 35 shifts at 16 charged defects by a mean 0.02 eV (1.5% of their mean size) and at most 0.08, and 12 shifts at 6 neutral ones by a mean 0.04 eV (6%) and at most 0.15, at a deep defect in silicon. A cutoff of 600 eV with harder PAW files for the light elements moved 20 shifts by a mean 0.01 eV (0.7%). Like atoms' core levels in the perfect cells differ by up to 0.04 eV, and mostly by under 0.01, so a shift of under 0.1 eV means little. Searching 61 defects again, with three times the random moves, found a lower state at 7 of their 183 stable charges (4%).", "lines": [{"line": "In 3d", "atom": "In1", "which": "the defect's own In", "neighbours_in_r²SCAN": "7 O at 2.10 to 2.39 Å", "Bader_charge_in_r²SCAN_e": 2.01, "against": "the line of In_Hf(-1) in the same crystal", "shift_eV": {"r²SCAN": 0.02, "HSE06": 0.02, "PBEsol": 0.02}, "agreement_between_methods": "The three methods agree that it's within 0.1 eV of zero. They span 0.00 eV.", "parts_in_r²SCAN_eV": {"initial_state": 0.02, "screening": 0.0}, "alignment_and_images_included_in_r²SCAN_eV": 0.03, "reference_sites_in_r²SCAN": [{"neighbours": "7 O at 2.10 to 2.39 Å", "Bader_charge_e": 2.01}]}, {"line": "Sn 3d", "atom": "Sn2", "which": "the defect's own Sn", "neighbours_in_r²SCAN": "7 O at 2.04 to 2.43 Å", "Bader_charge_in_r²SCAN_e": 2.56, "against": "the line of Sn_Hf(0) in the same crystal", "shift_eV": {"r²SCAN": -0.23, "HSE06": -0.24, "PBEsol": -0.22}, "agreement_between_methods": "The three methods agree on the sign. They span 0.02 eV, or 9% of their mean size.", "parts_in_r²SCAN_eV": {"initial_state": -0.24, "screening": 0.01}, "alignment_and_images_included_in_r²SCAN_eV": -0.17, "reference_sites_in_r²SCAN": [{"neighbours": "7 O at 2.04 to 2.39 Å", "Bader_charge_e": 2.56}]}, {"line": "O 1s", "atom": "O10", "which": "the O whose bonds the defect changes most, or one of several such, which is on or near a site of its own, 2.1 Å from the nearest part of the defect", "neighbours_in_r²SCAN": "2 Hf at 2.12 to 2.24 Å, 1 Sn at 2.14 Å and 1 In at 2.26 Å", "Bader_charge_in_r²SCAN_e": -1.33, "against": "the line of O on the same kind of site in the perfect crystal", "shift_eV": {"r²SCAN": -0.36, "HSE06": -0.38, "PBEsol": -0.37}, "shift_from_the_mean_line_of_all_its_sites_eV": {"r²SCAN": -0.12, "HSE06": -0.13, "PBEsol": -0.14}, "agreement_between_methods": "The three methods agree on the sign. They span 0.02 eV, or 5% of their mean size.", "parts_in_r²SCAN_eV": {"initial_state": -0.23, "screening": -0.13}, "alignment_and_images_included_in_r²SCAN_eV": -0.15, "reference_sites_in_r²SCAN": [{"is_this_atom's": true, "share": 0.5, "neighbours": "4 Hf at 2.14 to 2.25 Å", "Bader_charge_e": -1.35, "shift_from_the_mean_eV": 0.24}, {"share": 0.5, "neighbours": "3 Hf at 2.04 to 2.14 Å", "Bader_charge_e": -1.29, "shift_from_the_mean_eV": -0.24}]}], "structure_in_r²SCAN": {"shape": "One In lies on a 7-fold site of Hf, with 7 O at 2.10 to 2.39 Å. One Sn lies on a 7-fold site of Hf, with 7 O at 2.04 to 2.43 Å. Those two atoms are 3.42 Å apart.", "largest_force_eV_per_Å": 0.04, "triplet_above_the_closed_shell_at_this_structure_and_k_point_eV": 4.57, "nearest_and_most_shifted_atoms": {"columns": "atom, x, y and z (Å from the defect's middle), Bader charge (e), and initial-state shift (eV; Hf 4f, In 3d, O 1s and Sn 3d) from its own site in the perfect crystal, or for one of the defect's own atoms from its reference", "rows": ["In1 1.344 0.165 -1.046 +2.01 +0.02", "Sn2 -1.344 -0.165 1.047 +2.56 -0.24", "O3 -3.088 0.868 0.821 -1.29 -0.06", "O4 -2.463 -1.696 1.842 -1.29 -0.05", "O5 3.132 -0.903 -0.753 -1.28 -0.38", "O6 2.502 1.767 -1.809 -1.28 -0.44", "O7 -0.676 1.198 2.525 -1.33 +0.02", "O8 0.179 -1.359 0.182 -1.32 -0.16", "O9 -2.103 -0.875 -0.813 -1.30 -0.21", "O10 -0.303 1.353 -0.051 -1.33 -0.23", "O11 0.644 -1.287 -2.509 -1.33 -0.27", "O12 2.109 0.886 0.908 -1.29 -0.46", "O13 0.133 1.304 -2.768 -1.34 -0.48", "O14 -0.129 -1.310 2.818 -1.34 -0.44", "Hf15 -3.814 0.220 -1.083 +2.64 -0.21", "Hf16 3.797 -0.225 1.115 +2.64 -0.29", "Hf17 1.757 2.363 -3.670 +2.64 -0.28", "Hf18 4.234 -2.380 -1.501 +2.63 -0.29"]}, "references": {"In_Hf(-1)": "One In lies on a 7-fold site of Hf, with 7 O at 2.10 to 2.39 Å.", "Sn_Hf(0)": "One Sn lies on a 7-fold site of Hf, with 7 O at 2.04 to 2.39 Å."}, "primitive_cell_Å": ["5.1136 0.0000 -0.0068", "0.0000 5.1816 0.0000", "-0.8647 0.0000 5.2237"], "supercell_matrix": [[-1, 2, -1], [1, 2, 1], [2, -1, -1]], "nearest_image_Å": 12.4}, "run_times": ["r²SCAN relaxation in VASP, with core levels and a triplet's single point, 3 runs (144 atoms): 925 to 1,025 s each on 16 vCPUs (AMD EPYC, Intel Xeon).", "r²SCAN relaxation of the perfect cell in VASP, with core levels and Bader charges (144 atoms): 341 s on 16 vCPUs (AMD EPYC).", "r²SCAN single point in VASP, and its Bader charges in critic2, 4 runs (144 atoms): 270 to 371 s each on 16 vCPUs (AMD EPYC).", "r²SCAN single points without a core hole and with each, in VASP, from a semilocal warm-up, 4 runs (144 atoms): 508 to 1,074 s each on 16 vCPUs (AMD EPYC, Intel Xeon).", "HSE06 single point without a core hole, in VASP, from a semilocal warm-up, 4 runs (144 atoms): 1,096 to 1,899 s each on 16 vCPUs (AMD EPYC, Intel Xeon).", "HSE06 single point with a core hole, in VASP, from a semilocal warm-up, 7 runs (144 atoms): 1,254 to 2,218 s each on 16 vCPUs (AMD EPYC, Intel Xeon).", "PBEsol single points without a core hole and with each, in VASP, from a semilocal warm-up, 4 runs (144 atoms): 199 to 549 s each on 16 vCPUs (AMD EPYC).", "PBEsol single point without a core hole, in VASP, from a semilocal warm-up (144 atoms): 222 s on 16 vCPUs (AMD EPYC)."]}